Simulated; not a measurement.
{"formula": "GeO2", "space_group": "P4_2/mnm", "property": "a dopant's or impurity's charge states, levels and formation energy", "of": {"defect": "Br on O's site"}, "series": ["Guests on O's site in GeO2 (P4_2/mnm)", "Br on O's site in different crystals"], "results": {"r²SCAN": {"method": {"name": "r²SCAN supercell at one k-point, searched from several starting structures in PBEsol, corrected for its size, and set against HSE06's band edges, with the energies of the states that are stable or nearly so from a larger supercell of 234 atoms", "program": "VASP 6.6.1 for the supercells and the alignment of the band edges, and our DFT code for the host's permittivities, gap in HSE06 and competing phases, with our own scripts for the search, the relaxations and the size correction", "known_error": "As it's run here, 16 levels of single donors were 0.12 eV from measured ones on average, or 39% of their mean depth. It gave no value for 4 more, which may be the harder ones. The tests of the method as it's run here weren't blind: the calculation, and our rules for which values count, were refined after results on those cases had been seen, though nothing was fitted to them. With earlier builds and no larger supercell, a blind test missed our pass mark on 20 donors, whose depths were 0.15 eV from measured ones on average (75% of the mean depth). Formation energies were checked only for 8 interstitial 3d metals in Si, and were 0.43 eV (16%) from measured ones on average, and mostly too low.", "formation_energies": "They are VASP's, all lowered by 0.38 eV, which is our DFT code's difference from it on single points at a charge of +1, each with its own elements. That is because VASP's PAW files here are lighter. The codes' difference can change with the guest's valence and bonds, so at another charge most of that shift may not apply."}, "values": {"host_band_gap_in_HSE06_eV": 3.76, "stable_charges": [1, 0], "further_charges_may_be_stable": true, "transition_levels": [{"charges": "+1/0", "rests_on": "a hydrogen-like model with r²SCAN's band mass", "above_valence_band_eV": 3.73, "below_conduction_band_eV": 0.02, "kind": "shallow donor"}], "formation_energy_with_fermi_level_at_valence_band_top_eV": {"+1": 3.13, "0": 6.87}, "formation_energy_with_fermi_level_in_mid_gap_eV": 5.01, "growth_for_these_energies": {"favours_the_defect": "most", "chemical_potentials_from_elements_at_0_K_eV": {"Br": -1.08, "O": -2.73}, "in_equilibrium_with": ["Br₂ gas at 1000 K and 1 bar", "elemental Ge"]}}, "bader_charges": {"method": "Bader's partition of r²SCAN's density in our DFT code, on VASP's structures and spins, in units of e. They are usually much smaller than formal charges.", "by_the_cell's_charge": {"+1": {"guest": -0.39, "atom_that_it_replaces": -1.3, "nearest_neighbours": [{"element": "Ge", "count": 3, "mean_charge": 2.51, "in_the_perfect_crystal": 2.61}, {"element": "O", "count": 5, "mean_charge": -1.29, "in_the_perfect_crystal": -1.3}]}}}, "second_code": {"method": "Our DFT code repeated the stable states in r²SCAN as single points on VASP's structures and spins, with its own PAW files and its own energies of the elements. It then searched each for a lower electronic state, with the spin free and the atoms held. The structures, the band edges, any change in a larger supercell and any hydrogen-like estimate are taken from the first calculation, so those aren't checked.", "formation_energy_from_the_elements_in_mid_gap": {"VASP_eV": 7.04, "dft_eV": 6.66, "difference_as_percent": -5.4}, "search_by_charge": {"+1": "It found no state more than 0.05 eV lower."}}}, "HSE06": {"method": {"name": "HSE06 supercell at one k-point, with the atoms relaxed from where r²SCAN left them after a search in PBEsol, and corrected for its size, with r²SCAN's changes of energy in a larger supercell of 234 atoms", "program": "Our DFT code, after the semilocal runs in VASP 6.6.1, with our own scripts for the search, the relaxations and the size correction", "known_error": "As it's run here, 19 levels of single donors were 0.10 eV from measured ones on average, or 32% of their mean depth. It gave no value for 1 more, which may be the harder ones. The tests of the method as it's run here weren't blind: the calculation, and our rules for which values count, were refined after results on those cases had been seen, though nothing was fitted to them. With an earlier build of VASP, no larger supercell and the atoms held, a blind test missed our pass mark on 20 donors, whose depths were 0.13 eV from measured ones on average (59% of the mean depth)."}, "values": {"host_band_gap_eV": 3.78, "stable_charges": [1, 0], "further_charges_may_be_stable": true, "transition_levels": [{"charges": "+1/0", "rests_on": "a hydrogen-like model with r²SCAN's band mass", "above_valence_band_eV": 3.75, "below_conduction_band_eV": 0.02, "kind": "shallow donor"}]}}, "DD-RSH-CAM": {"method": {"name": "DD-RSH-CAM supercell at one k-point, with the atoms relaxed from where r²SCAN left them after a search in PBEsol, and corrected for its size, with r²SCAN's changes of energy in a larger supercell of 234 atoms", "program": "Our DFT code, after the semilocal runs in VASP 6.6.1, with our own scripts for the search, the relaxations and the size correction", "known_error": "As it's run here, 20 levels of single donors were 0.15 eV from measured ones on average, or 50% of their mean depth, and mostly too deep. The tests of the method as it's run here weren't blind: the calculation, and our rules for which values count, were refined after results on those cases had been seen, though nothing was fitted to them. With an earlier build of VASP, no larger supercell and the atoms held, a blind test missed our pass mark on 17 donors, whose depths were 0.19 eV from measured ones on average (79% of the mean depth)."}, "values": {"host_band_gap_eV": 5.19, "stable_charges": [1, 0], "further_charges_may_be_stable": true, "transition_levels": [{"charges": "+1/0", "rests_on": "a hydrogen-like model with r²SCAN's band mass", "above_valence_band_eV": 5.17, "below_conduction_band_eV": 0.02, "kind": "shallow donor"}]}}}, "agreement": "The functionals r²SCAN, HSE06 and DD-RSH-CAM agree that this defect can turn positive (a donor level), and that it is stable at a charge of +1 and 0. A level counts here however deep it is, and needn't dope the crystal. Further charges may be stable in each. The one level that can be compared is (+1/0): r²SCAN, HSE06 and DD-RSH-CAM make it shallow by the same hydrogen-like model, and differ by 1% of the gap. These results aren't independent: the hybrids start from r²SCAN's structures and spins, or from each other's, and try no other charge, and r²SCAN takes HSE06's band edges.", "formation_energy_from_the_elements_in_mid_gap": {"about": "The guest comes from its element at 0 K, and any atom that it replaces returns to its own, so no compound limits their chemical potentials. The Fermi level is in the middle of HSE06's gap, and each method has its own lowest charge there. The elements have r²SCAN's structures and magnetic orders in each method, but for weak moments and moves worth under 0.05 eV, and any change that r²SCAN found in a larger supercell is added in each. Unless it's noted otherwise, the r²SCAN and rev-vdW-DF2 values are VASP's, shifted by our DFT code's difference from it on single points in r²SCAN. The HSE06 value comes from the same code and supercells as its levels, with no dispersion forces. The rev-vdW-DF2 value comes from single points in VASP on r²SCAN's structures and spins, at each charge within 0.5 eV of the lowest in r²SCAN. HSE06's and rev-vdW-DF2's formation energies haven't been checked against measurements. The shift of VASP's values is 0.38 eV downwards.", "r²SCAN": {"program": "VASP, shifted towards our DFT code", "charge": 1, "energy_eV": 6.66}, "HSE06": {"program": "our DFT code", "charge": 1, "energy_eV": 6.4, "by_charge_with_fermi_level_at_valence_band_top_eV": {"+1": 4.51}}, "rev-vdW-DF2": {"program": "VASP, shifted towards our DFT code", "charge": 1, "energy_eV": 6.71}, "agreement": {"on_the_sign": "they agree", "spread_eV": 0.31, "spread_as_percent_of_the_mean_size": 5}}, "explaining_quantities": {"about": "These are for the first supercell, and the charges that came out stable, except those whose energy is only an estimate. Each functional relaxes from the last one's structure, and stops once it's predicted to gain under 8 meV more (16 in r²SCAN, after its first step), so distances may be a few hundredths of an Å off its own minimum, or still the last one's. One k-point can split bonds that should be equal, by as much as 6% for a soft centre in a narrow gap, and so a splitting of that size doesn't show a real distortion. A guest's move off its site may be false too. Orbitals are Kohn–Sham ones at the supercell's one k-point, which misses the band edges, and count from that functional's own valence-band top with no correction for the cell's charge, so they aren't transition levels. The nearest atoms needn't all be bonded.", "host_band_edges_on_r²SCAN's_structure_with_the_mean_potentials_aligned": {"r²SCAN": {"valence_band_top_eV": 0.0, "conduction_band_bottom_eV": 2.48}, "HSE06": {"valence_band_top_eV": -0.94, "conduction_band_bottom_eV": 2.82}}, "host_static_permittivity_in_r²SCAN_principal_values": [10.5, 14.3, 14.3], "r²SCAN": {"moments_and_shares": "within VASP's atomic spheres", "nearest_atoms_of_the_replaced_atom_Å": {"Ge": [1.88, 1.88, 1.9]}, "by_charge": {"+1": {"nearest_atoms_Å": {"Ge": [2.22, 2.24, 2.24], "O": [2.61, 2.61, 2.62, 2.65, 2.65]}, "guest_off_its_site_Å": 0.29, "largest_move_of_a_host_atom_Å": 0.41, "the_cell's_moment_μB": 0, "highest_filled_orbital": {"eV": -0.14, "percent_on_the_guest": 7}, "lowest_empty_orbital": {"eV": 3.5, "percent_on_the_guest": 2}}}}, "HSE06": {"moments_and_shares": "Hirshfeld's and Voronoi's, in our DFT code", "nearest_atoms_of_the_replaced_atom_Å": {"Ge": [1.88, 1.88, 1.91]}, "by_charge": {"+1": {"nearest_atoms_Å": {"Ge": [2.24, 2.24, 2.24], "O": [2.62, 2.62, 2.62, 2.66, 2.65]}, "guest_off_its_site_Å": 0.27, "largest_move_of_a_host_atom_Å": 0.42, "the_cell's_moment_μB": 0, "highest_filled_orbital": {"eV": -0.06, "percent_on_the_guest": 20}, "lowest_empty_orbital": {"eV": 4.85, "percent_on_the_guest": 2}}}}, "DD-RSH-CAM": {"moments_and_shares": "Hirshfeld's and Voronoi's, in our DFT code", "nearest_atoms_of_the_replaced_atom_Å": {"Ge": [1.87, 1.87, 1.92]}, "by_charge": {"+1": {"nearest_atoms_Å": {"Ge": [2.23, 2.25, 2.25], "O": [2.61, 2.62, 2.62, 2.67, 2.67, 2.79, 2.79]}, "guest_off_its_site_Å": 0.25, "largest_move_of_a_host_atom_Å": 0.42, "the_cell's_moment_μB": 0, "highest_filled_orbital": {"eV": 0.11, "percent_on_the_guest": 36}, "lowest_empty_orbital": {"eV": 6.37, "percent_on_the_guest": 2}}}}}, "structure": {"host": {"relaxed_in": "r²SCAN", "relaxed_by": "our DFT code", "cell": {"a": 4.412, "c": 2.87}, "sites": [["Ge", "2a", 0, 0, 0], ["O", "4f", 0.3061, 0.3061, 0]], "starting_structure": "a measured one from the Crystallography Open Database"}, "defect_in_r²SCAN": {"supercell_vectors_Å": [[0.0, 8.823, -5.74], [8.823, 0.0, -5.74], [-8.823, 0.0, -5.74]], "the_16_nearest_atoms_from_the_guest_by_charge_Å": {"+1": [["Ge", -1.31, -1.79, 0.0], ["Ge", 1.31, 0.89, -1.58], ["Ge", 1.31, 0.89, 1.59], ["O", -2.05, -0.73, -1.44], ["O", -2.05, -0.73, 1.45], ["O", 2.05, 1.63, 0.0], ["O", -0.12, 2.2, -1.47], ["O", -0.12, 2.2, 1.47], ["O", -0.28, -2.39, -1.44], ["O", -0.29, -2.39, 1.45], ["O", -2.38, 1.58, 0.0], ["O", 0.29, -0.08, -2.88], ["O", 0.29, -0.08, 2.89], ["O", 2.5, -0.56, -1.45], ["O", 2.5, -0.56, 1.45], ["Ge", -1.06, 2.99, 0.0]]}}}, "notes": {"on all the methods": ["Charges from +1 to −1 were calculated, in a supercell of 96 atoms whose images lie 10.5 Å apart. There, at one mean-value k-point, away from Γ, VASP relaxed 15 defect structures with PBEsol, and then, with r²SCAN, the best at each charge that the defect held. A relaxation stops, often at its first step in the second functional, once it is predicted to gain under 4 meV more in the first or 8 meV in the second (16 after its first step), and that gain is counted. One that runs out of steps may have up to 50 meV left. The size correction (after Kumagai and Oba) uses a static permittivity of 10.5 to 14.3 by axis. Of the structures in PBEsol, 4 began from random distortions, at a charge of +1. Where PBEsol left other forms near the best there, the lowest few were relaxed in r²SCAN too. That stage found no clearly lower state that is counted.", "At a charge of −1 the extra electrons spread widely from each of the search's usual starting structures that settled in PBEsol, whose conduction band lies too low. So four distorted starting structures were relaxed again at a k-point where that band lies 0.81 eV higher. None gave a settled structure with those electrons localised in the gap. A DX centre isn't ruled out.", "Only the nearest neighbours are listed, so longer bonds may be left out.", "Every value leaves out spin–orbit coupling, which in r²SCAN hardly changes the host's gap.", "The host was relaxed with its symmetry kept. On a coarser k-mesh that both codes took, VASP's gap with the supercell's PAW files differs from our DFT code's in HSE06 by −0.042 eV (−1.1%), and in DD-RSH-CAM by −0.134 eV (−2.6%). The conduction-band bottom is set by our DFT code's gap, so depths below it from VASP's cells would change by as much against VASP's own.", "DD-RSH-CAM's share of exact exchange comes from the electronic permittivity in r²SCAN, and wasn't made self-consistent. Fitted to the screening in the random-phase approximation on r²SCAN's bands, its inverse range is 1.53 Å⁻¹.", "The search can still miss a lower structure. In 91 settled defects of a random sample, twelve further random starting structures at each charge that they held lowered the least energy at some Fermi level by over 0.1 eV in 11, in r²SCAN's first supercell. The median of those falls was 0.4 eV (17% of the gap), and the largest 1.9 eV. Counting unstable charges too, 27 of 424 states fell by over 0.1 eV. This record's values include no such further random structures.", "To scale any error here, 0.1 eV is 2.7% of this crystal's gap in HSE06. The tests and other runs of ours that the methods' notes cite mostly used earlier builds of the programs."], "on r²SCAN": ["Aligned by the mean electrostatic potential, HSE06's valence-band top lies 0.94 eV below r²SCAN's, and its conduction-band bottom 0.34 eV above r²SCAN's, whose gap is 2.48 eV with the supercell's settings. Unless it is said below, a deep level stays put while those edges move, so its depth changes by that edge's shift.", "With r²SCAN, VASP also relaxed the states that are stable or nearly so in a larger supercell, of 234 atoms whose images lie 13.5 Å apart, and corrected them likewise. That changed their energies by −0.14 eV at +1. The results include those changes, while the structures are the first cell's. Any other charge takes the change of the nearest one that was repeated. Counting from the valence-band top, the first cell alone gave (+1/0) shallow, about 0.022 eV from the conduction-band bottom by a hydrogen-like model. A still larger cell might move the formation energy by up to as much again, either way.", "The level (+1/0) is shallow: no deeper state of its electron was found by a search that began in PBEsol, and a hydrogen-like model with a calculated band mass of 0.27 free-electron masses binds it by roughly 0.022 eV.", "At a charge of +1, it has 3 Ge at 2.22 to 2.24 Å and 5 O at 2.61 to 2.65 Å, where O had 3 Ge at 1.88 to 1.91 Å and 5 O at 2.42 to 2.68 Å, and lies 0.3 Å off the site.", "Br₂ and O₂ are taken as no richer than at 1000 K and 1 bar, and all else is at 0 K.", "The supercell's shape and volume were held, and the strain around this Br reaches its images, so the formation energies may be too high or too low.", "HSE06 often makes so wide a gap too narrow, by a few tenths of an eV or, in the widest, by over 2 eV, so levels may lie further from one edge or both than is given, and one just inside the true gap may be missed. The edges' error also passes into the formation energies of charged states, and of those with a shallow or localised carrier.", "The chemical potentials rest on energies at 0 K in r²SCAN, by our DFT code, of the elements, the host and any competing phases, each relaxed within its symmetry and searched for lower magnetic states in small cells. Those phases were picked from lists of known and predicted crystals by earlier calculations and learned potentials' estimates, so one may have been missed. Unmeasured cells that seem to be only the host with a little of the guest weren't counted."], "on HSE06": ["Our DFT code then relaxed the perfect cell and two of the defect's structures in HSE06, on the same lattice. The perfect cell's atoms moved by up to 0.01 Å, which gained 0.04 eV, and the defect's structures were given the same moves beforehand. The valence-band top and the gap of 3.78 eV are HSE06's by our DFT code for the crystal's own cell, whose atoms were relaxed likewise, but on a k-mesh and with its symmetry kept. That widened the gap by 0.02 eV.", "At each structure's end our DFT code searched for a lower electronic state, with the net spin free. The atoms were held in that search, so it can miss a state that is lower only once they have moved. For the states that count it found none more than 0.03 eV lower.", "With r²SCAN, VASP also relaxed the states that are stable or nearly so in a larger supercell, of 234 atoms whose images lie 13.5 Å apart, and corrected them likewise. That changed their energies by −0.14 eV at +1. HSE06 wasn't run in that cell, and its energies at those charges are given the same changes. Any other charge takes the change of the nearest one that was repeated.", "As the Fermi level rises through the gap, the defect's charge goes from +1 to 0. (+1/0) is shallow: no deeper state of its electron was found, and a hydrogen-like model with a calculated band mass of 0.27 free-electron masses binds it by roughly 0.022 eV. No negative state was found to be stable in the gap.", "Counting from the valence-band top, the study from r²SCAN's energies, in HSE06's gap of 3.76 eV on r²SCAN's structure, has (+1/0) shallow, about 0.022 eV from the conduction-band bottom by a hydrogen-like model.", "At a charge of +1, it has 3 Ge at 2.24 Å and 5 O at 2.62 to 2.66 Å, where O had 3 Ge at 1.87 to 1.92 Å and 5 O at 2.40 to 2.68 Å, and lies 0.3 Å off the site.", "In HSE06 some of the charge is in a band at a charge of 0, so that state is left out.", "The defect's own relaxation in HSE06 gained 0.03 eV at +1.", "These further numbers aren't settled. A state at a charge of 0 isn't counted, since some of the charge is in a band. If it is counted, then by HSE06's own states, at +1 and 0, (+1/0) lies 0.81 eV inside the conduction band. The energy of so spread an electron depends on the cell. At its one k-point, the perfect crystal's lowest empty level lies 1.06 eV above the conduction-band bottom, and the electron gains up to 0.15 eV by exchange with itself.", "A shallow level's depth isn't the hybrid's own, since the model takes the mass and permittivity that the study in r²SCAN used. HSE06 often makes so wide a gap too narrow, by a few tenths of an eV or, in the widest, by over 2 eV, so levels may lie further from one edge or both than is given, and one just inside the true gap may be missed."], "on DD-RSH-CAM": ["Our DFT code then relaxed the perfect cell and two of the defect's structures in DD-RSH-CAM, on the same lattice. The perfect cell's atoms moved by up to 0.01 Å, which gained 0.12 eV, and the defect's structures were given the same moves beforehand. The valence-band top and the gap of 5.19 eV are DD-RSH-CAM's by our DFT code for the crystal's own cell, whose atoms were relaxed likewise, but on a k-mesh and with its symmetry kept. That widened the gap by 0.04 eV. DD-RSH-CAM's share of exact exchange falls from 100% at short range to 25% at long range, which is the inverse of the crystal's electronic permittivity, and is half way between at 0.3 Å.", "At each structure's end our DFT code searched for a lower electronic state, with the net spin free. The atoms were held in that search, so it can miss a state that is lower only once they have moved. For the states that count it found none more than 0.03 eV lower.", "With r²SCAN, VASP also relaxed the states that are stable or nearly so in a larger supercell, of 234 atoms whose images lie 13.5 Å apart, and corrected them likewise. That changed their energies by −0.14 eV at +1. DD-RSH-CAM wasn't run in that cell, and its energies at those charges are given the same changes. Any other charge takes the change of the nearest one that was repeated.", "As the Fermi level rises through the gap, the defect's charge goes from +1 to 0. (+1/0) is shallow: no deeper state of its electron was found, and a hydrogen-like model with a calculated band mass of 0.27 free-electron masses binds it by roughly 0.022 eV. No negative state was found to be stable in the gap.", "Counting from the valence-band top, the study from r²SCAN's energies, in HSE06's gap of 3.8 eV, has (+1/0) shallow, about 0.022 eV from the conduction-band bottom by a hydrogen-like model.", "At a charge of +1, it has 3 Ge at 2.24 Å and 5 O at 2.61 to 2.67 Å, where O had 3 Ge at 1.87 to 1.92 Å and 5 O at 2.40 to 2.68 Å.", "In DD-RSH-CAM some of the charge is in a band at a charge of 0, so that state is left out.", "The defect's own relaxation in DD-RSH-CAM gained 0.05 eV at +1.", "These further numbers aren't settled. A state at a charge of 0 isn't counted, since some of the charge is in a band. If it is counted, then by DD-RSH-CAM's own states, at +1 and 0, (+1/0) lies 0.58 eV inside the conduction band. The energy of so spread an electron depends on the cell. At its one k-point, the perfect crystal's lowest empty level lies 1.17 eV above the conduction-band bottom, and the electron gains up to 0.46 eV by exchange with itself.", "A shallow level's depth isn't the hybrid's own, since the model takes the mass and permittivity that the study in r²SCAN used. In our tests on oxides of Zn, Cd or main-group metals, DD-RSH-CAM's gap was usually wider than the measured one, in nine of them by 0.7 eV on average. So this gap may be too wide, and levels may lie nearer one edge or both than is given."]}, "run_times": ["HSE06 single point, with a search for lower states, in our DFT code (96 atoms): 311 s on 8 vCPUs (AMD EPYC).", "HSE06 relaxation, with a search for lower states, in our DFT code, 3 runs (96 atoms): 208 to 1,776 s each on 8 vCPUs (AMD EPYC, Intel Xeon).", "HSE06 band edges of the host in our DFT code (6 atoms): 5 s on 16 vCPUs (AMD EPYC).", "HSE06 relaxation of the host's own cell in our DFT code (6 atoms): 18 s on 8 vCPUs (AMD EPYC).", "HSE06 band edges of the host in our DFT code (6 atoms): 11 s on 8 vCPUs (AMD EPYC).", "DD-RSH-CAM single point, with a search for lower states, in our DFT code (96 atoms): 430 s on 8 vCPUs (AMD EPYC).", "DD-RSH-CAM relaxation, with a search for lower states, in our DFT code, 3 runs (96 atoms): 293 to 1,508 s each on 8 vCPUs (AMD EPYC).", "DD-RSH-CAM band edges of the host in our DFT code (6 atoms): 8 s on 16 vCPUs (AMD EPYC).", "DD-RSH-CAM relaxation of the host's own cell in our DFT code (6 atoms): 23 s on 8 vCPUs (AMD EPYC).", "DD-RSH-CAM band edges of the host in our DFT code (6 atoms): 26 s on 8 vCPUs (AMD EPYC).", "HSE06 single point of a reference in our DFT code, 2 runs (2 to 4 atoms): 10 to 15 s each on 8 vCPUs (AMD EPYC).", "r²SCAN single point, with a search for lower states, in our DFT code, 2 runs (96 atoms): 49 to 55 s each on 8 vCPUs (AMD EPYC).", "r²SCAN single point of a reference in our DFT code, 2 runs (2 to 4 atoms): 4 to 9 s each on 8 vCPUs (AMD EPYC, Intel Xeon)."]}